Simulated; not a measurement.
{"formula": "C5H10Ag2N4S2", "space_group": "P2/c", "property": "Bader charges", "method": {"name": "r²SCAN+rVV10, with Bader's analysis of the density", "program": "our DFT code", "known_error": "In our tests on over 100 crystals, our DFT code's and VASP's mean charges of an element differed by 0.01 e in the median, and by about 0.3 e at most, in perchlorates, where our DFT code's match a calculation with all the electrons."}, "notes": ["Sites are numbered by element in the order of the structure's list, and are given only where an element's atoms differ by 0.05 e or more.", "A Bader charge is not an oxidation state: in a salt it's usually smaller, and in an alloy it also counts how the atoms share the space.", "Our own script averages the atoms' charges, and gives any maximum of the density on a bond between two like atoms of a non-metal or metalloid to those atoms.", "The remaining notes are on the crystal's structure and ground state.", "r²SCAN+rVV10 puts Cu's and Ag's filled d levels too high, so such a compound's gap is typically 0.6 to 1.1 eV too narrow, and can close."], "values": {"mean_charges_e": {"Ag": 0.56, "C": 0.35, "N": -1.24, "H": 0.18, "S": 0.17}, "charges_of_unlike_sites_e": {"C1": 0.0, "C2": 0.55, "C3": 0.33, "N1": -1.39, "N2": -1.1, "H1": 0.0, "H2": 0.04, "H3": 0.42, "H4": 0.03, "H5": 0.39}, "mean_basin_volumes_Å3": {"Ag": 21.5, "C": 8.9, "N": 15.3, "H": 5.3, "S": 26.9}}, "structure": {"cell": {"a": 5.809, "b": 6.371, "c": 14.081, "beta": 92.18}, "sites": [["Ag", "4g", 0.3997, 0.2178, 0.0407], ["C", "2e", 0, 0.365, 0.25], ["C", "4g", 0.1102, 0.2158, 0.5694], ["C", "4g", 0.1735, 0.2351, 0.3084], ["N", "4g", 0.0657, 0.254, 0.9704], ["N", "4g", 0.3249, 0.3689, 0.3692], ["H", "4g", 0.0935, 0.4679, 0.2022], ["H", "4g", 0.0866, 0.1252, 0.3546], ["H", "4g", 0.225, 0.4516, 0.4141], ["H", "4g", 0.2803, 0.1423, 0.2619], ["H", "4g", 0.3997, 0.4813, 0.3292], ["S", "4g", 0.357, 0.1659, 0.6248]], "relaxed_in": "r²SCAN+rVV10", "starting_structure": "a measured one from the Crystallography Open Database"}, "ground_state": {"method": "r²SCAN+rVV10", "program": "our DFT code", "energy_above_hull_meV_per_atom": 178, "magnetic_order": "none"}, "run_times": {"this_property": ["Our DFT code, r²SCAN+rVV10 single point with Bader charges (46 atoms, 72 k-points): 23 s on 16 vCPUs (AMD EPYC)."]}}